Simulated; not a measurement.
{"molecule": "RhCp(OH2)", "what": "The cross section and rate for the ionisation of aqua(cyclopentadienyl)rhodium by electrons, with its polarisability, in the gas", "formula": "C5H7ORh", "ligands": {"Cp": "cyclopentadienyl", "OH2": "aqua"}, "about": "Each species is calculated as one molecule in vacuum, in its lowest form found. Molecules are chosen to fill series, and some have never been made.", "series": ["The ions of MCp(OH2), in the gas", "The ions of RhCpL (L neutral), in the gas"], "method": {"structure": "The lowest form found of the neutral, a triplet, from starts that the learned potential OrbMol-v2 proposed. It was relaxed in ωB97X-D3(BJ), in PySCF.", "cross_section": "The binary-encounter-Bethe (BEB) model of Kim and Rudd (Phys. Rev. A 50, 3954), a formula with no fitted constant, on the binding and kinetic energies of Hartree–Fock orbitals from PySCF 2.15.1. Those are in def2-TZVP. The level with the largest share (82%) of the orbital that ωB97X-D3(BJ)'s ion lacks is moved to ωB97M-V's vertical ionisation energy, as is any that lies above that, and the others keep Hartree–Fock's energies, which are often too deep. The rates depend strongly on those levels, so they're rougher than the peak. It's the total over all the ions that a collision gives, but leaves out excitation followed by autoionisation. Orbitals of like energies are listed together. Atoms beyond Ne have that basis uncontracted, and SBKJC core potentials, after Huo and Kim (Chem. Phys. Lett. 319, 576). Ionisation from those cores is left out.", "on_G₀W₀'s_levels": "The same sum, on ωB97X-D3(BJ)'s orbitals in that basis, with their binding energies from PySCF's G₀W₀ (density-fitted, by analytic continuation), and with no level moved. Each estimates a band of the photoelectron spectrum, without spin–orbit coupling, though beyond about 20 eV a real band often breaks up into satellites. Levels that DFT puts deeper than 40 eV only keep DFT's energies, and are marked so. A level's make-up is Löwdin's, in the free atoms' orbitals. Each spin has levels of its own, which only roughly stand for the ion's multiplets.", "dipole_and_polarisability": "ωB97M-V without its VV10 term, in PySCF, with all electrons in x2c-TZVPPall and diffuse functions. The polarisability is the electronic part alone, from the dipole in small static fields."}, "checks_against_measurements": ["On 1 measured peak cross section of a transition metal's compound, BEB on Hartree–Fock's levels is off by 0.30 Å² (2.0%), but that is too few to judge. BEB on G₀W₀'s levels is off by 9.7%.", "The rates, and the cross sections away from the peak, aren't checked.", "On 23 measured first photoelectron bands of transition metals' compounds (mostly closed shells), G₀W₀ is off by a mean of 0.25 eV (2.6%) and at most 0.7 eV, which passes the limit of 5% that was set beforehand. Their deeper levels aren't checked.", "On 16 measured polarisabilities (of hydrides, halides, three metallocenes and OsO4), ωB97M-V is off by a mean of 0.31 Å³ (3.6%), which passes the limit of 6% that was set beforehand, as do its trends. It had no case like this one, so this counts as unchecked."], "doubts": ["Some of these results are doubtful; see the notes after them."], "vertical_ionisation_energy_eV": {"ωB97M-V": 6.15, "PBE0-D3(BJ)": 6.15, "r²SCAN-D4": 6.13, "B2GP-PLYP-D3(BJ)": 6.12, "CCSD(T)": 6.09}, "Hartree–Fock_orbitals_[binding_eV,kinetic_eV,electrons]": [[6.6, 38.5, 1, "moved to the ionisation energy"], [6.8, 38.6, 1], [8.3, 38.0, 1], [8.5, 33.9, 1], [9.0, 66.4, 2], [9.8, 69.4, 1], [10.5, 72.3, 3], [11.9, 63.3, 1], [12.2, 63.7, 1], [13.6, 36.5, 4], [13.7, 29.3, 2], [14.3, 33.8, 2], [14.7, 37.9, 2], [16.0, 60.0, 2], [18.0, 55.7, 2], [18.6, 28.0, 2], [19.4, 35.4, 4], [21.2, 49.0, 2], [25.4, 41.0, 4], [31.0, 38.3, 2], [38.5, 71.5, 2], [60.6, 64.9, 3], [64.2, 64.8, 2], [65.7, 64.8, 1], [98.3, 43.2, 1], [101.6, 42.9, 1], [304.9, 435.9, 10], [561.3, 794.4, 2]], "BEB_cross_section_Å²": {"8 eV": 0.529, "10 eV": 1.57, "12 eV": 2.91, "15 eV": 5.12, "20 eV": 9.03, "30 eV": 14.7, "50 eV": 19.4, "70 eV": 20.4, "100 eV": 19.9, "200 eV": 16.0, "500 eV": 9.5, "1000 eV": 5.79}, "its_peak": {"eV": 74, "Å²": 20.4}, "BEB_rate_coefficient_for_Maxwellian_electrons_m³_per_s": {"kT = 2 eV": {"value": 1.9e-15, "with_the_methods'_highest_and_lowest_ionisation_energies": [1.9e-15, 1.9e-15]}, "kT = 3 eV": {"value": 9e-15, "with_the_methods'_highest_and_lowest_ionisation_energies": [9e-15, 9.1e-15]}, "kT = 5 eV": {"value": 4e-14, "with_the_methods'_highest_and_lowest_ionisation_energies": [4e-14, 4e-14]}, "kT = 10 eV": {"value": 1.6e-13, "with_the_methods'_highest_and_lowest_ionisation_energies": [1.6e-13, 1.6e-13]}}, "on_G₀W₀'s_levels": {"G₀W₀_levels_[binding_eV,kinetic_eV,electrons,make-up]": [[6.2, 50.3, 2, "60% C 2p, 34% Rh 4d"], [6.9, 68.9, 2, "94% Rh 4d"], [7.4, 67.7, 1, "86% Rh 4d"], [7.8, 70.5, 2, "94% Rh 4d"], [8.0, 70.1, 1, "88% Rh 4d"], [8.7, 38.1, 2, "76% C 2p, 22% Rh 4d"], [9.8, 54.2, 2, "51% Rh 4d, 44% C 2p"], [12.4, 31.2, 1, "82% C 2p"], [12.5, 37.0, 4, "78% C 2p"], [12.8, 36.0, 1, "70% C 2p"], [13.2, 35.2, 4, "67% C 2p, 24% H 1s"], [14.2, 56.0, 2, "78% O 2p"], [16.3, 57.9, 2, "78% O 2p"], [16.9, 26.9, 2, "54% C 2p, 29% H 1s"], [17.4, 36.4, 4, "48% C 2p, 25% C 2s"], [20.1, 50.2, 2, "70% O 2p, 28% H 1s"], [21.8, 41.9, 4, "55% C 2s, 29% C 2p"], [26.2, 38.9, 2, "63% C 2s, 24% C 2p"], [33.7, 72.1, 2, "70% O 2s, 25% H 1s"], [54.1, 65.2, 3, "99% Rh 4p", "DFT's"], [55.2, 65.3, 2, "100% Rh 4p", "DFT's"], [56.3, 65.0, 1, "99% Rh 4p", "DFT's"], [88.1, 43.8, 2, "98% Rh 4s", "DFT's"], [279.2, 435.5, 10, "99% C 1s", "DFT's"], [524.8, 793.8, 2, "100% O 1s", "DFT's"]], "BEB_cross_section_Å²": {"8 eV": 0.803, "10 eV": 2.53, "12 eV": 4.36, "15 eV": 7.41, "20 eV": 12.2, "30 eV": 18.8, "50 eV": 23.7, "70 eV": 24.6, "100 eV": 23.8, "200 eV": 18.9, "500 eV": 11.1, "1000 eV": 6.76}, "its_peak": {"eV": 70, "Å²": 24.6}, "BEB_rate_coefficient_for_Maxwellian_electrons_m³_per_s": {"kT = 2 eV": 2.8e-15, "kT = 3 eV": 1.3e-14, "kT = 5 eV": 5.5e-14, "kT = 10 eV": 2.1e-13}, "agreement": "Its first level, at 6.14 eV, is within 1% of ωB97M-V's vertical ionisation energy without its spin–orbit shift. Its peak is 21% above that on Hartree–Fock's levels, and its rate at kT = 3 eV is 46% above theirs."}, "in_ωB97M-V": {"dipole_moment_D": 4.25, "mean_polarisability_Å³": 14.5}, "atoms_in_ωB97X-D3(BJ)_Å": "Rh 0.000 0.000 0.000; C 1.176 -0.725 -1.726; C -0.020 -0.119 -2.231; C 0.028 1.275 -1.923; C 1.246 1.532 -1.228; C 1.957 0.301 -1.105; H 1.470 -1.768 -1.852; H -0.802 -0.623 -2.799; H -0.722 2.017 -2.200; H 1.589 2.505 -0.873; H 2.940 0.171 -0.651; O -0.963 0.691 1.947; H -1.923 0.589 1.922; H -0.808 1.644 1.988", "notes_on_the_results": {"doubts": ["In the reference determinant of B2GP-PLYP-D3(BJ), RhCp(OH2)⁺ at the neutral's structure is a mixture of spins (⟨S²⟩ is 0.94, against 0.75 for a pure doublet), which makes B2GP-PLYP-D3(BJ) less sure."]}, "run_times": ["ωB97X-D3(BJ) relaxations of a neutral species, with its vibrations, and its single points in four functionals and with spin–orbit coupling, and its ions at that structure, its Hartree–Fock orbitals and its dipole in small fields, in PySCF (14 atoms): 1,638 s on 8 vCPUs (AMD EPYC).", "ωB97X-D3(BJ) single points of a neutral and its cation, with the neutral's Hartree–Fock orbitals and G0W0 levels, in PySCF (14 atoms): 147 s on 8 vCPUs (Intel Xeon)."]}